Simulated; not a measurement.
{"formula": "CuTiO3", "space_group": "P-1", "property": "dielectric response", "method": {"name": "r²SCAN finite displacements for the vibrations and the Born charges, by forces and Berry phases, and HSE06 perturbation theory for the electronic permittivity, at 0 K, in its magnetic order", "program": "dft", "known_error": "In our tests of this method on magnetic insulators in which HSE06 gave a value, most of them with a U, the electronic permittivity was typically 5% from the measured one (12 crystals, whose mean errors reached 10%), and the static one typically 7% (15, many measured at room temperature, whose mean errors reached 21%)."}, "notes": ["Perturbation theory here doesn't take r²SCAN with spin, so the electronic permittivity is HSE06's, on the same structure.", "The indices and the reflectance, at normal incidence, hold well below the gap and above the vibrations, and the polarisability is by Clausius and Mossotti's relation. A single permittivity is a mean over directions, and the single index and the reflectance follow from the mean electronic permittivity. The principal indices are listed lowest first, and the birefringence is their spread.", "Tensors have x along a and y in the plane of a and b, and a Born tensor is that of the atom at its site's listed position, with a row for each direction of the field. An element's sites are numbered in the structure's order.", "The listed frequencies are harmonic, at Γ and transverse, with each degenerate set given once. Stability away from Γ wasn't calculated.", "The remaining notes are on the crystal's structure and ground state.", "r²SCAN can choose the wrong magnetic order, or give one to a crystal that really has none."], "caution": "Some of these results are doubtful; see the notes after them.", "structure": {"cell": {"a": 4.893, "b": 5.1, "c": 5.256, "alpha": 65.58, "beta": 88.07, "gamma": 63.66}, "sites": [["Cu", "2i", 0.1475, 0.2056, 0.4499], ["Ti", "2i", 0.3532, 0.791, 0.0546], ["O", "2i", 0.0454, 0.0026, 0.2476], ["O", "2i", 0.3128, 0.2398, 0.7609], ["O", "2i", 0.3889, 0.3765, 0.2067]], "relaxed_in": "r²SCAN", "starting_structure": "a calculated one from the Alexandria database"}, "values": {"static_permittivity": 22.3, "electronic_permittivity": 5.16, "ionic_permittivity": 17.2, "refractive_index": 2.27, "principal_refractive_indices": [2.134, 2.255, 2.419], "birefringence": 0.284, "reflectance_below_the_gap": 0.151, "electronic_polarisability_Å3_per_formula_unit": 7.3, "static_permittivity_tensor": [[22.8, 4.2, -0.5], [4.2, 31.0, 1.0], [-0.5, 1.0, 13.1]], "electronic_permittivity_tensor": [[5.41, 0.51, -0.08], [0.51, 5.22, 0.28], [-0.08, 0.28, 4.86]], "born_charges_e": [{"site": "Cu", "mean": 2.21, "tensor": [[2.33, 0.43, -0.11], [0.35, 1.87, 0.09], [-0.11, 0.16, 2.43]]}, {"site": "Ti", "mean": 5.44, "tensor": [[5.86, 0.33, -0.06], [0.52, 6.21, 0.56], [0.09, 0.5, 4.26]]}, {"site": "O1", "mean": -2.52, "tensor": [[-2.83, 0.63, 0.06], [0.48, -2.34, -0.87], [0.07, -0.81, -2.4]]}, {"site": "O2", "mean": -2.6, "tensor": [[-3.44, -0.81, -0.77], [-1.05, -2.07, 0.08], [-0.93, 0.08, -2.3]]}, {"site": "O3", "mean": -2.53, "tensor": [[-1.93, -0.58, 0.87], [-0.3, -3.68, 0.13], [0.87, 0.07, -1.99]]}], "infrared_active_frequencies_cm-1": [131, 231, 280, 291, 307, 365, 387, 443, 493, 496, 612, 706], "permittivity_that_each_adds": [2.11, 4.02, 0.56, 2.95, 1.9, 1.09, 0.59, 1.56, 0.07, 1.18, 0.88, 0.24], "other_optical_frequencies_cm-1": [127, 169, 217, 226, 248, 300, 327, 369, 377, 421, 459, 489, 604, 649, 734], "highest_polar_longitudinal_frequency_cm-1": 852}, "ground_state": {"method": "r²SCAN", "program": "dft", "energy_above_hull_meV_per_atom": 50, "magnetic_order": "antiferromagnetic"}, "notes_on_the_results": {"notes": ["Of the 17.2 that the ions add to the mean permittivity, 4.02 comes from the vibration at 231 cm⁻¹ (kinetic energy 46% Ti, 43% O and 11% Cu), 2.95 from that at 291 cm⁻¹ (47% Ti, 31% O and 22% Cu) and 2.11 from that at 131 cm⁻¹ (56% Cu, 27% O and 17% Ti). The polar vibrations' mean frequency, weighted by what each adds and taken over inverse squares, is 244 cm⁻¹.", "The lowest optical vibration's kinetic energy is 83% Cu, and the highest one's 98% O.", "Where the gap without exact exchange is narrow or closed, as it is here, HSE06's electronic permittivity can be far off.", "The structure's symmetry forbids piezoelectricity.", "For comparison, the crystal was relaxed again and calculated wholly in PBEsol, with a U of 7 eV on Cu. Its volume there is 1.1% smaller. That gives a mean electronic permittivity of 6.78 and a static one of 25.6, with the lowest vibration at 119 cm⁻¹. That relaxation, and any run in PBEsol with phonons or Berry phases, count in this record's times, but not in its values.", "The remaining notes are on the crystal's structure and ground state.", "Without a U, the gap in r²SCAN of a compound with moments on an open d shell can be several times too narrow."]}, "run_times": {"this_property": ["r²SCAN finite-difference Γ-point phonons with their ground state (20 atoms, 120 k-points, spin-polarised): 45 min on 16 vCPUs (AMD EPYC).", "r²SCAN single point with Berry-phase polarisation, 31 runs (20 atoms, 245 k-points, spin-polarised): 3.4 to 6.3 min each on 16 vCPUs (AMD EPYC), summing to 2.2 h.", "HSE06 single point (20 atoms, 40 k-points, spin-polarised): 41 s on 16 vCPUs (AMD EPYC).", "HSE06 DFPT permittivity and Born charges with their ground state (20 atoms, 40 k-points, spin-polarised): 20 min on 32 vCPUs (AMD EPYC).", "PBEsol+U single point, 4 runs (20 atoms, spin-polarised): from 5 s (24 k-points, light settings) to 19 s (48 k-points) on 4 vCPUs (AMD EPYC), summing to 51 s.", "PBEsol+U single point (20 atoms, 196 k-points, spin-polarised): 19 s on 16 vCPUs (AMD EPYC).", "PBEsol+U search for the lowest filling of the orbitals, 2 runs (20 atoms, 18 k-points, spin-polarised, light settings): 6 to 27 s each on 4 vCPUs (AMD EPYC).", "PBEsol+U relaxation (20 atoms, 48 k-points, spin-polarised, 8 steps): 27 s on 16 vCPUs (AMD EPYC).", "PBEsol+U single point with band energies, 3 runs (20 atoms, 196 k-points, spin-polarised): from 23 s (bands at 30 k-points) to 44 s (bands at 186 k-points) on 16 vCPUs (AMD EPYC), summing to 96 s.", "PBEsol+U DFPT Γ-point phonons, permittivity and Born charges with their ground state (20 atoms, 75 k-points, 144-point k-mesh for the field's response in a reduced basis, spin-polarised): 41 min on 16 vCPUs (AMD EPYC).", "Together these used 70 vCPU-hours."]}}